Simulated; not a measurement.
{"formula": "InSe", "space_group": "C2/m", "property": "Seebeck coefficient against doping and temperature", "of": {"carriers": "electrons"}, "method": {"name": "Boltzmann equation at a constant relaxation time, on r²SCAN's bands with spin–orbit coupling and without rVV10", "program": "The DFT code and BoltzTraP2 26.3.1"}, "notes": ["BoltzTraP2 interpolated the bands from 626 k-points that symmetry leaves distinct, and misses further points near the edges by about 1 meV.", "Each mass is that of one parabolic band with as many electrons and the same conductivity or Seebeck coefficient.", "The values without an axis are for grains of all orientations side by side. In so low a symmetry the axes are the conductivity's principal ones, which are found anew at each doping and temperature.", "While one sign of carrier conducts, the coefficient depends on how the relaxation time changes with energy, and not on its length. The second set of values has scattering in proportion to the density of states, which in doped crystals missed measurements by more, nearly always falling short, and sometimes had the wrong sign.", "Doping only moves the Fermi level in the static crystal's bands, which is crude at 10²¹ per cm³. Phonon drag and polarons are left out, and whether the crystal can be so doped or so heated isn't calculated.", "The remaining notes are on the crystal's structure and ground state.", "The gap in r²SCAN+rVV10 is typically 20 to 30% too narrow, by our tests."], "caution": "Some of these results are doubtful; see the notes after them.", "structure": {"cell": {"a": 11.752, "b": 4.106, "c": 4.711, "beta": 110.35}, "sites": [["In", "4i", 0.1131, 0, 0.4644], ["Se", "4i", 0.3424, 0, 0.8506]], "relaxed_in": "r²SCAN+rVV10", "starting_structure": "a calculated one from the Materials Project"}, "values": {"net_doping_per_cm3": [1e+18, 1e+19, 1e+20, 1e+21], "seebeck_coefficient_microvolt_per_K": {"300 K": [-421, -232, -91, -50], "600 K": [-541, -346, -179, -90], "900 K": [-628, -432, -252, -122]}, "seebeck_coefficient_with_scattering_by_density_of_states_microvolt_per_K": {"300 K": [-353, -168, -46, -23], "600 K": [-453, -259, -92, -27], "900 K": [-518, -322, -141, -40]}, "seebeck_coefficient_by_axis_microvolt_per_K": {"best conducting": {"300 K": [-413, -224, -84, -55], "600 K": [-530, -336, -173, -97], "900 K": [-625, -429, -252, -130]}, "second": {"300 K": [-432, -244, -100, -42], "600 K": [-552, -357, -183, -78], "900 K": [-628, -432, -247, -109]}, "third": {"300 K": [-436, -247, -102, -48], "600 K": [-558, -363, -190, -86], "900 K": [-638, -443, -258, -118]}}, "conductivity_over_relaxation_time_1e18_per_ohm_m_s": {"300 K": [0.11, 1.1, 9.9, 80], "600 K": [0.099, 0.98, 9.4, 78], "900 K": [0.091, 0.9, 8.7, 74]}, "conductivity_over_relaxation_time_by_axis_1e18_per_ohm_m_s": {"best conducting": {"300 K": [0.2, 1.9, 16, 130], "600 K": [0.17, 1.7, 15, 130], "900 K": [0.15, 1.5, 14, 120]}, "second": {"300 K": [0.076, 0.77, 8.2, 63], "600 K": [0.079, 0.79, 7.9, 61], "900 K": [0.074, 0.74, 7.2, 57]}, "third": {"300 K": [0.048, 0.48, 5.3, 47], "600 K": [0.051, 0.51, 5.2, 46], "900 K": [0.05, 0.5, 5.0, 43]}}, "undoped_seebeck_coefficient_microvolt_per_K": {"600 K": -190, "900 K": -186}, "undoped_seebeck_coefficient_with_scattering_by_density_of_states_microvolt_per_K": {"600 K": -324, "900 K": -225}, "undoped_seebeck_coefficient_by_axis_microvolt_per_K": {"best conducting": {"600 K": -192, "900 K": -183}, "second": {"600 K": -116, "900 K": -115}, "third": {"600 K": -276, "900 K": -285}}, "undoped_conductivity_over_relaxation_time_1e18_per_ohm_m_s": {"600 K": 2.8e-05, "900 K": 0.0036}, "undoped_conductivity_over_relaxation_time_by_axis_1e18_per_ohm_m_s": {"best conducting": {"600 K": 4.1e-05, "900 K": 0.0053}, "second": {"600 K": 2.3e-05, "900 K": 0.0031}, "third": {"600 K": 1.9e-05, "900 K": 0.0024}}, "undoped_carriers_of_each_sign_per_cm3": {"600 K": 160000000000000.0, "900 K": 2.4e+16}, "fermi_level_above_the_conduction_band_bottom_eV": {"300 K": [-0.06, 0.01, 0.12, 0.36], "600 K": [-0.18, -0.06, 0.1, 0.35], "900 K": [-0.34, -0.16, 0.04, 0.32]}, "conductivity_mass_in_electron_masses": {"300 K": [0.26, 0.27, 0.28, 0.35], "600 K": [0.28, 0.29, 0.3, 0.36], "900 K": [0.31, 0.31, 0.32, 0.38]}, "seebeck_mass_in_electron_masses": {"300 K": [0.57, 0.59, 0.7, 1.7], "600 K": [0.72, 0.74, 0.86, 1.6], "900 K": [0.95, 0.96, 1.1, 1.5]}, "highest_power_factor_over_relaxation_time_1e10_W_per_m_K2_s": {"300 K": 21, "600 K": 63, "900 K": 110}, "doping_at_that_power_factor_per_cm3": {"300 K": 8e+20, "600 K": 1e+21, "900 K": 1e+21}, "seebeck_coefficient_at_that_power_factor_microvolt_per_K": {"300 K": -56, "600 K": -90, "900 K": -122}, "with_a_coefficient_of_at_least_100_microvolt_per_K": {"highest_power_factor_over_relaxation_time_1e10_W_per_m_K2_s": {"300 K": 8.2, "600 K": 62}, "doping_at_that_power_factor_per_cm3": {"300 K": 8e+19, "600 K": 8e+20}, "seebeck_coefficient_at_that_power_factor_microvolt_per_K": {"300 K": -102, "600 K": -100}}, "gap_of_these_bands_eV": 1.28}, "ground_state": {"method": "r²SCAN+rVV10", "program": "dft", "energy_above_hull_meV_per_atom": 14, "magnetic_order": "none"}, "notes_on_the_results": {"notes": ["The bands have a gap of 1.28 eV, against a gap of 1.28 eV without spin–orbit coupling.", "Within 0.3 eV of their bottom, the conduction bands have minima at a point near k = (0.79, 0, −0.05) (2 valleys), at the zone-boundary point k = (0, 0, 0.5) (one valley, 0.06 eV higher) and at a point near k = (1, 0.38, −0.5) (2 valleys, 0.26 eV higher). Here k is in the reciprocal axes of the conventional cell. Valleys with a barrier of under 15 meV between them count as one.", "The undoped values hang on the gap, and the coefficient above all on the assumption that electrons and holes have the same relaxation time. At 600 and 900 K they hold only for a perfect crystal, since a real one's defects can outnumber so few carriers. At 600 K the coefficient can be tens of μV/K off, since the sums count no state over 18 kT from the Fermi level. At 300 K the gap is too wide for the sums to give them.", "The highest power factor is sought among the dopings of 10¹⁷ to 10²¹ per cm³ that give the coefficient the carriers' own sign, and leave the Fermi level within 0.5 eV of the gap. At 600 and 900 K it is still rising at one of those limits. At 300 and 600 K its coefficient is under 100 μV/K in size, so the carriers' own conduction of heat would leave a poor thermoelectric.", "The remaining notes are on the crystal's structure and ground state.", "The crystal lies 14 meV per atom above another structure of this formula, one from the Materials Project in space group R3m."], "on_the_method": {"known_error": "In our only tests with gaps over 1 eV in r²SCAN, on three oxides and TiCoSb, whose gaps reach 2.2 eV, it fell short of all 14 measured coefficients, typically by a third."}}, "run_times": {"this_property": ["r²SCAN single point, 2 runs (4 atoms): 6 s (100 k-points) and 10 s (360 k-points) on 4 vCPUs (AMD EPYC).", "r²SCAN single point with band energies, 4 runs (4 atoms, 100 k-points): from 6 s (bands at 11 k-points) to 10 s (bands at 156 k-points) on 4 vCPUs (AMD EPYC), summing to 31 s.", "r²SCAN+SOC single point with band energies, 3 runs (4 atoms, 100 k-points): from 14 s (bands at 104 k-points) to 20 s (bands at 264 k-points) on 16 vCPUs, summing to 50 s.", "BoltzTraP2, band interpolation and Boltzmann transport (4 atoms, 5 bands, 626 irreducible k-points): 13 s on 4 vCPUs (Intel Xeon).", "BoltzTraP2, band interpolation and search for valleys (4 atoms, 5 bands, 626 irreducible k-points): 10 s on 4 vCPUs (Intel Xeon).", "Together these used 18 vCPU-minutes."]}}